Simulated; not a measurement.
{"formula": "ScMg4Ag", "space_group": "P4/mmm", "property": "magnetic ground state among collinear orders", "method": {"name": "r²SCAN", "program": "dft", "known_error": "On metals with no moment on V to Ni or in an f shell in our tests, it told rightly whether a magnet has a net moment or is an antiferromagnet in 4 of 7, gave moments to 7 of 18 that have no magnetic order, and made weak magnets' moments several times too large. Its competing phases and elements may have used any of our builds. Put on one zero, their energies agreed within 0.13 meV per atom in nine of ten, but about one magnetic run in fifty ended in another state."}, "notes": ["The moments are spins alone, and a site's is that within a sphere whose radius is about 0.4 of its atom's shortest bond."], "caution": "Some of these results are doubtful; see the notes after them.", "values": {"magnetic_order": "antiferromagnetic", "kind_of_order_is_decided_in_this_method": false, "net_moment_μB_per_formula_unit": 0.0, "site_moments_μB": {"Sc": [0.39, -0.39]}, "list_of_orders": [{"order": "parallel spins", "energy_meV_per_magnetic_atom": 0}, {"order": "the ground state's order (spins opposed in none of the Sc–Sc pairs at 3.33 Å and all at 11.49 Å)", "energy_meV_per_magnetic_atom": 0.9}, {"order": "spins opposed in half of the Sc–Sc pairs at 3.33 Å and all at 11.49 Å (0.2 μB on Sc)", "energy_meV_per_magnetic_atom": 12.6}, {"order": "spins opposed in half of the Sc–Sc pairs at 3.33 Å and none at 11.49 Å (0.2 μB on Sc)", "energy_meV_per_magnetic_atom": 13.4}]}, "structure": {"cell": {"a": 3.331, "c": 11.492}, "sites": [["Sc", "1a", 0, 0, 0], ["Mg", "2g", 0, 0, 0.3603], ["Mg", "2h", 0.5, 0.5, 0.1849], ["Ag", "1d", 0.5, 0.5, 0.5]], "relaxed_in": "r²SCAN", "starting_structure": "a calculated one from the Alexandria database"}, "ground_state": {"method": "r²SCAN", "program": "dft", "energy_above_hull_meV_per_atom": 20}, "notes_on_the_results": {"notes": ["By their coarse meshes of k-points, the list's energies can be several meV off.", "The crystal lies 20 meV per atom above another structure of this formula, one built by analogy in space group Cmmm.", "The magnetic order is undecided, since the lowest states are too close to rank with confidence. One of them has a net moment of 0.6 μB per formula unit, and the values are for another. Spins are parallel out to 10.53 Å, and opposed in all of the Sc–Sc pairs at 11.49 Å and in all at 11.97 Å. The spins form alternating (001) layers, 11.5 Å apart. DFT often gives a metal weak moments that the real one lacks, so this one's may not be real.", "This is the lowest state found from eight collinear starts. The list's distances and energies, per Sc, are from rougher runs with fewer k-points, on the structure relaxed from parallel spins. With the full k-points, and relaxed only where that promised a gain, this state lies 2.1 meV per Sc below parallel spins. Relaxing this order promised next to no gain, so its structure is the one to which the parallel start relaxed. The list leaves out the state without moments, which lies at +21."]}}